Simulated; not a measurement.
{"formula": "InNbF6", "space_group": "Fm-3m", "property": "spin–orbit splittings at the band edges", "method": {"name": "r²SCAN with spin–orbit coupling", "program": "dft", "known_error": "In our tests on 11 semiconductors with no atom heavier than tellurium, r²SCAN's split-off energies were typically 5% under the measured ones (in Carrier and Wei, arXiv:cond-mat/0403409), while its gaps are usually too narrow, and its spin splittings have had only one test against measurement (Sakano et al., arXiv:1205.3005)."}, "notes": ["The bands, and so the gap, were made self-consistent with spin–orbit coupling, with no atom moved.", "The crystal has an inversion, which with time reversal keeps every level twofold, so no band's spins are split.", "The remaining notes are on the crystal's structure and ground state.", "The gap of a halide in r²SCAN is typically 25 to 35% too narrow, by our tests."], "structure": {"cell": {"a": 9.357}, "sites": [["In", "4a", 0, 0, 0], ["Nb", "4b", 0.5, 0.5, 0.5], ["F", "24e", 0.2963, 0, 0]], "relaxed_in": "r²SCAN", "starting_structure": "a calculated one from the Alexandria database"}, "values": {"r²SCAN_gap_without_the_coupling_eV": 3.18, "r²SCAN_gap_with_the_coupling_eV": 3.14, "valence_top_at": "L", "conduction_bottom_at": "L", "valence_spin_splitting_meV": 0, "valence_spin_splitting_coefficient_α_eV_Å": 0, "conduction_split_off_energy_eV": 0.13, "conduction_spin_splitting_meV": 0, "conduction_spin_splitting_coefficient_α_eV_Å": 0}, "ground_state": {"method": "r²SCAN", "program": "dft", "energy_above_hull_meV_per_atom": 32, "magnetic_order": "none"}, "notes_on_the_results": {"notes": ["Without the coupling, the conduction edge at L has three levels within 57 meV. With it, the second pair of levels there lies 50 meV higher than the first, and the third 166 meV higher. That fits one threefold level which the crystal field has split, with a split-off energy of 134 meV, though the levels' orbitals weren't examined.", "Without the coupling, the valence edge isn't a threefold level that lies clear of the other bands, so it gets no split-off energy.", "The remaining notes are on the crystal's structure and ground state.", "The crystal lies 32 meV per atom above another structure of this formula, one from our own calculations in space group P2/c."]}, "run_times": {"this_property": ["r²SCAN+SOC single point with band energies (8 atoms, 4×4×4 k-mesh, with a search for the band edges over many further k-points): 8 s on 16 vCPUs (AMD EPYC)."]}}